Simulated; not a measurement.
{"step": "CH3CC* → CH2CC* + H*", "face": "IrAl(110)", "about": "Part of a network of reactions for the thermal atomic layer deposition of IrAl on itself. The slab was cut from the crystal at rev-vdW-DF2's lattice (a = 3.006 Å), and is 6.5 Å thick, with its lowest 50% of atoms held and Al and Ir outermost. In rev-vdW-DF2 it had the lowest surface energy, by only 1 to 3%, of 8 endings of 5 low-index faces that aren't polar, each in its smallest cell, at chemical potentials midway between those of the film's equilibria with its two neighbouring solids. In rev-vdW-DF2's tests of this slab with Cl, CO and an adatom, a finer k-mesh than the energies' moved an energy of adsorption by up to 0.04 eV (2.2%), a wider cell (where the site was the same) by 0.02 eV (1.0%), and more held layers by 0.08 eV (4.1%), where the percentages are of those energies' mean size.", "method": "Plane-wave PAW DFT in our DFT code. rev-vdW-DF2 made the structures and vibrations, from starts that learned potentials proposed, and r²SCAN+rVV10, optB88-vdW and RPBE are single points on those structures. optB88-vdW is close kin to rev-vdW-DF2, so their agreement shows little, and RPBE has no dispersion, so it binds large fragments too weakly. A star marks what is adsorbed. Each fragment is alone in its cell on a clean face, where a film that grows is crowded and rough. Energies are electronic, with no zero-point energy unless they say so. The slab is Al32Ir32, with its lowest 32 atoms held, in a cell of 1.02 nm² by 22.5 Å, with a dipole correction. Its k-mesh is 2×2 shifted for structures and 3×3 for energies, which are extrapolated from a Gaussian smearing of 0.2 eV. Each energy had a search for lower electronic states. rev-vdW-DF2's also tested for a magnet, and the other methods have spin only where it found one. Wavenumbers are with the slab held still, so by the reduced mass the stretch of a bond to one of its atoms is too low, by up to about half where that atom is much the lighter. Reactants and products are each at their lowest found, and apart, from runs that aren't among those timed here. Atoms count as bonded within 1.22 times the sum of their covalent radii plus 0.1 Å, and hollows of different stacking aren't told apart.", "search": "The learned potential PET-MAD began 18 scans and 40 guesses with the bonds half made, and refined the lowest, which it also tried at 24 other places. Another learned potential climbed from 32 copies of the lowest tops. DFT tried 2 of the lowest paths, and a lower one may exist. Moves between sites and conformers are taken to be faster than the step. One calculator jumped between all these structures, which is the likely cause of any warning on its trajectory's energy.", "known_errors": ["Against 15 barriers of small molecules on Ru, Rh, Ir and NiAl, derived from measurements (three are those of functionals that match molecular beams, one of them RPBE), the mean absolute error was 0.41 eV (46% of the mean size) in rev-vdW-DF2, 0.50 (55%) in r²SCAN+rVV10, 0.35 (39%) in optB88-vdW and 0.16 (18%) in RPBE. On average rev-vdW-DF2 put the 7 from the gas 0.56 eV (77%) too low, the 5 splittings on the surface 0.29 eV (31%) too low and the 3 recombinations 0.28 eV (22%) too high. In rev-vdW-DF2, 29 differences between them of over 0.2 eV (0.87 on average) were 58% off, and 86% had the right sign. So rev-vdW-DF2 missed our pass mark (0.2 eV and 25%, with differences under 50% off and 85% right in sign). RPBE met it. Trends between faces are barely tested. No measured case had a halogen, a precursor or a large ligand, or was on Mo or a silicide.", "A random 162 steps were searched again on PET-MAD alone, about three times as hard and from another seed. In rev-vdW-DF2 its top was over 0.1 eV lower (about 14% of a typical barrier) in 24, and that much higher in 11. Only 10 of the lower ones were converged saddles that lead to the products, and those were at most 0.5 eV lower.", "As a test of the program alone, VASP made r²SCAN+rVV10 single points on the same structures for 1099 steps of smaller fragments without spin. Its barriers differed from our DFT code's by a mean 0.004 eV (0.6% of their mean size), and by at most 0.03."], "outcome": "The top is a saddle that was converged on DFT's forces, with a negative curvature along its mode. DFT relaxations from its two sides gave the structures before and after it. Those could stop at 0.05 eV/Å, so either may be a shelf and no true minimum.", "top_above_the_reactants_eV": {"rev-vdW-DF2": 1.01, "r²SCAN+rVV10": 1.07, "optB88-vdW": 1.07, "RPBE": 1.08, "range": "0.07 eV, 7% of their mean size (0.06 eV without RPBE)"}, "reaction_energy_eV": {"rev-vdW-DF2": 0.1, "r²SCAN+rVV10": 0.01, "optB88-vdW": 0.19, "RPBE": 0.24, "range": "0.23 eV, 170% of their mean size (0.18 eV without RPBE)", "signs": "too near zero to tell"}, "rates": {"about": "By transition-state theory, at kT/h over the highest in free energy of the top and the two sides, with no tunnelling, diffusion or count of equivalent paths. Where two fragments meet, a constant is per site, and is to be multiplied by both coverages. The adsorbate's atoms vibrate harmonically on a rigid slab, with imaginary modes and those under 50 cm⁻¹ raised to that, which understates the entropy of what is loosely bound.", "°C": [200, 300, 400], "forward": {"rev-vdW-DF2_zero_point_change_to_the_top_eV": -0.2, "rev-vdW-DF2_prefactor_over_the_top_at_300_°C_per_s": "3.5e+12", "log10_rate_constant_per_s": {"rev-vdW-DF2": [3.9, 5.5, 6.6], "r²SCAN+rVV10": [3.2, 4.9, 6.1], "optB88-vdW": [3.2, 4.9, 6.1], "RPBE": [3.1, 4.8, 6.0], "range": [0.8, 0.7, 0.6], "range_without_RPBE": [0.7, 0.6, 0.5]}}, "backward": {"rev-vdW-DF2_zero_point_change_to_the_top_eV": -0.06, "rev-vdW-DF2_prefactor_over_the_top_at_300_°C_per_s": "4.2e+12", "log10_rate_constant_per_s": {"rev-vdW-DF2": [3.6, 5.2, 6.3], "r²SCAN+rVV10": [2.0, 3.9, 5.2], "optB88-vdW": [3.9, 5.4, 6.5], "RPBE": [4.2, 5.7, 6.8], "range": [2.2, 1.8, 1.6], "range_without_RPBE": [1.9, 1.5, 1.3]}}}, "in_rev-vdW-DF2": {"apart": {"CH3CC*": "C to 2 Al and 1 Ir (×2)", "CH2CC*": "C to 2 Al and 1 Ir (×2); C to 1 Ir", "H*": "H to 1 Ir"}, "along_the_path": {"before": {"eV_against_the_top_on_the_structures_mesh": -1.01, "parting_C3–H4_Å": 1.1, "bonded": "C to 1 Al and 2 Ir; C to 1 Al and 1 Ir"}, "top": {"eV_against_the_top_on_the_structures_mesh": 0.0, "parting_C3–H4_Å": 1.64, "bonded": "C to 1 Al and 2 Ir; C to 1 Al and 1 Ir; H to 1 Ir"}, "after": {"eV_against_the_top_on_the_structures_mesh": -0.73, "parting_C3–H4_Å": 4.53, "bonded": "C to 1 Al and 2 Ir; C to 1 Ir; H to 1 Ir"}}, "at_the_top": {"bonds_to_the_slab_Å": {"C1–Ir(s)": [1.95, 2.3], "C1–Al(s)": [2.17], "C2–Ir(s)": [2.22], "C2–Al(s)": [2.47], "H4–Ir(s)": [1.79]}, "own_bonds_Å": {"C1–C2": 1.33, "C2–C3": 1.4, "C3–H5": 1.09, "C3–H6": 1.09}, "bader_charge_e": -0.86, "bader_charges_e": {"C1": -0.62, "C2": -0.26, "C3": -0.04, "H4": -0.06, "H5": 0.07, "H6": 0.05}, "work_function_eV": {"clean": 5.22, "with_it": 4.8}, "d_band_centre_of_the_bonded_atoms_when_clean_eV": -1.69, "largest_move_of_a_slab_atom_Å": 0.25, "wavenumbers_cm-1": "816i 141 249 270 288 345 443 483 523 810 863 1010 1024 1107 1410 1626 3014 3100", "structure_Å": "C1 0.00 0.00 1.21; C2 0.33 1.19 1.71; C3 -0.18 2.25 2.46; H4 -1.08 3.00 1.32; H5 -1.00 2.05 3.16; H6 0.47 3.09 2.73; Al(s) -1.27 1.08 -0.17; Ir(s) 1.58 1.00 -0.12; Ir(s) -0.10 -1.40 -0.13; Ir(s) -1.92 3.53 -0.18"}}, "run_times": ["a search for a fragment's poses with the learned potential PET-MAD (70 atoms): 261 s on 16 vCPUs (Intel Xeon).", "a search for a step's saddles with the learned potential PET-MAD (70 atoms): 554 s on 16 vCPUs (AMD EPYC).", "rev-vdW-DF2 search for a saddle and its ends in our DFT code, with the learned potential PET-MAD choosing the steps (70 atoms): 1,216 s on 16 vCPUs (Intel Xeon).", "rev-vdW-DF2 relaxation of a slab in our DFT code (64 atoms): 18 s on 16 vCPUs (AMD EPYC).", "rev-vdW-DF2 single point on a slab in our DFT code, with a search for lower electronic states, 3 runs (64 to 70 atoms): 18 to 551 s each on 16 vCPUs (AMD EPYC, Intel Xeon).", "r²SCAN+rVV10 single point on a slab in our DFT code, with a search for lower electronic states, 2 runs (64 to 70 atoms): 67 to 79 s each on 16 vCPUs (AMD EPYC).", "optB88-vdW single point on a slab in our DFT code, with a search for lower electronic states, 2 runs (64 to 70 atoms): 24 to 58 s each on 16 vCPUs (AMD EPYC, Intel Xeon).", "RPBE single point on a slab in our DFT code, with a search for lower electronic states, 2 runs (64 to 70 atoms): 18 to 21 s each on 16 vCPUs (AMD EPYC).", "searches for saddles and their ends with a learned potential, and not DFT (70 atoms): 25 s on one shared H100.", "rev-vdW-DF2 force constants of an adsorbate by finite differences in our DFT code (70 atoms): 1,151 s on 16 vCPUs (Intel Xeon)."]}